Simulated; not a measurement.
{"formula": "ScNiP2", "space_group": "P4/nmm", "property": "electric field gradients and quadrupole couplings", "method": {"name": "r²SCAN", "program": "our DFT code", "known_error": "In our tests on 74 crystals, none a known magnet or with a U, 83 quadrupole couplings lay typically 10% from the measured ones, but small ones can be far off, and in four salts with nearly degenerate d orbitals Fe's Mössbauer splittings were mostly 1.6 to 3 times too large."}, "notes": ["The gradients are for atoms at rest. Vzz is the tensor's principal value of largest size. A coupling is the size of eQVzz/h, for the isotope's tabulated quadrupole moment Q (Stone, IAEA, INDC(NDS)-0833, 2021). A site's number counts its element's sites in the structure's order.", "The gradient at Ni is less sure than the known error says. In our repeats of gradients over 0.3 × 10²¹ V/m² that passed our other checks, our DFT code's and VASP's sizes differed by over a quarter at 17 of 48 sites of Ni and 12 of 44 of Ir, against 4% of all others.", "The gradients are those of the magnetic state, whose order, uneven filling of the orbitals or slight distortion can give a site a gradient or an asymmetry that the structure's symmetry forbids. Where it makes a site's atoms differ, the largest is given. An NQR line leaves out the hyperfine field of that order, which would split it."], "caution": "Some of these results are doubtful; see the notes after them.", "values": {"sites": {"Sc": {"Vzz_1e21_V_per_m2": -0.51, "asymmetry": 0.0, "Vzz_axis": "along c", "isotope": "45Sc", "quadrupole_coupling_size_MHz": 2.73, "highest_NQR_line_MHz": 0.586}, "Ni": {"Vzz_1e21_V_per_m2": 3.43, "asymmetry": 0.0, "isotope": "61Ni", "quadrupole_coupling_size_MHz": 13.5, "highest_NQR_line_MHz": 6.73}, "P1": {"Vzz_1e21_V_per_m2": -11.1, "asymmetry": 0.0}, "P2": {"Vzz_1e21_V_per_m2": 0.13, "asymmetry": 0.0}}}, "structure": {"origin_choice": 2, "cell": {"a": 3.609, "c": 8.938}, "sites": [["Sc", "2c", 0.25, 0.25, 0.2706], ["Ni", "2a", 0.75, 0.25, 0], ["P", "2b", 0.75, 0.25, 0.5], ["P", "2c", 0.25, 0.25, 0.8523]], "relaxed_in": "r²SCAN", "starting_structure": "a calculated one from the Alexandria database"}, "ground_state": {"method": "r²SCAN", "program": "our DFT code", "energy_above_hull_meV_per_atom": 102, "magnetic_order": "antiferromagnetic", "kind_of_order_is_decided_in_this_method": false}, "notes_on_the_results": {"notes": ["At Ni, P1 and P2, a coarser mesh of k-points may change the gradient by up to a quarter, or by 0.04 × 10²¹ V/m² where it is small.", "The remaining notes are on the crystal's structure and ground state.", "The magnetic order is undecided, since the lowest states are too close to rank with confidence. DFT often gives a metal weak moments that the real one lacks, so this one's may not be real."]}, "run_times": {"this_property": ["Our DFT code, r²SCAN single point with electric field gradients, 2 runs (16 atoms, spin-polarised): 52 s (392 k-points) and 53 s (800 k-points) on 16 vCPUs (AMD EPYC)."]}}